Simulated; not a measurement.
{"formula": "Ca3CoGa3Ge2", "space_group": "P-62m", "property": "electric field gradients and quadrupole couplings", "method": {"name": "r²SCAN", "program": "dft", "known_error": "These runs use the DFT code's usual PAW data, as the ground state did."}, "notes": ["The gradients are for atoms at rest. Vzz is the tensor's principal value of largest size. A coupling is the size of eQVzz/h, for the isotope's tabulated quadrupole moment Q (Stone, IAEA, INDC(NDS)-0833, 2021).", "The remaining notes are on the crystal's structure and ground state.", "r²SCAN puts the magnetic metals Cr, Fe and Co too low in energy beside many of their compounds, so one that has been made can seem unstable, most of all where that element is among its competing phases.", "r²SCAN can give a metal moments that are too large, or that the real one lacks, and can choose the wrong order."], "caution": "Some of these results are doubtful; see the notes after them.", "structure": {"cell": {"a": 6.947, "c": 4.284}, "sites": [["Ca", "3f", 0.419, 0, 0], ["Co", "1a", 0, 0, 0], ["Ga", "3g", 0.7703, 0, 0.5], ["Ge", "2d", "1/3", "2/3", 0.5]], "relaxed_in": "r²SCAN", "starting_structure": "a calculated one from the Alexandria database"}, "values": {"sites": {"Ca": {"Vzz_1e21_V_per_m2": -1.34, "asymmetry": 0.95, "isotope": "43Ca", "quadrupole_coupling_size_MHz": 1.32, "highest_NQR_line_MHz": 0.255}, "Co": {"Vzz_1e21_V_per_m2": 9.01, "asymmetry": 0.63, "isotope": "59Co", "quadrupole_coupling_size_MHz": 91.5, "highest_NQR_line_MHz": 18.8}, "Ga": {"Vzz_1e21_V_per_m2": -7.36, "asymmetry": 0.24, "Vzz_axis": "along c", "isotope": "69Ga", "quadrupole_coupling_size_MHz": 30.4, "highest_NQR_line_MHz": 15.4}, "Ge": {"Vzz_1e21_V_per_m2": -17.2, "asymmetry": 0.07, "isotope": "73Ge", "quadrupole_coupling_size_MHz": 81.7, "highest_NQR_line_MHz": 13.6}}}, "ground_state": {"method": "r²SCAN", "program": "dft", "energy_above_hull_meV_per_atom": 117, "magnetic_order": "antiferromagnetic"}, "notes_on_the_results": {"notes": ["By Löwdin's projections in the DFT code, Ga's p orbital along the axis of Vzz holds 0.95 electrons, and the two across it 0.67 each on average. These counts move charge from anions to cations, so they compare only between sites with like neighbours, and to about 0.03 electron. In our tests such counts followed large changes of a gradient, but not always those of about 10%.", "At Ca, Co and Ge, a coarser mesh of k-points may change the gradient by up to a quarter, or by 0.04 × 10²¹ V/m² where it is small.", "The gradients are those of the magnetic state, whose order, uneven filling of the orbitals or slight distortion can give a site a gradient or an asymmetry that the structure's symmetry forbids. Where it makes a site's atoms differ, the largest is given. Vzz runs from −1.34 to −1.21 at Ca. An NQR line leaves out the hyperfine field of that order, which would split it.", "Where the asymmetry is near 1, Vzz's sign and axis say little.", "The remaining notes are on the crystal's structure and ground state.", "In its magnetic order, a distortion strains the crystal by up to 0.6% and shifts atoms by up to 0.04 Å, which is averaged out in the structure that is given."]}, "run_times": {"this_property": ["r²SCAN single point with electric field gradients (18 atoms, 576 k-points, spin-polarised): 3.8 min on 16 vCPUs (Intel Xeon).", "r²SCAN single point with electric field gradients on a coarser k-mesh as a check (18 atoms, 288 k-points, spin-polarised): 2.2 min on 16 vCPUs (Intel Xeon).", "r²SCAN single point (18 atoms, 384 k-points, spin-polarised): 4.7 min on 16 vCPUs (Intel Xeon).", "Together these used 2.9 vCPU-hours."]}}